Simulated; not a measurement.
{"formula": "TiCo", "space_group": "Pm-3m", "property": "relaxed structure and ground state", "method": {"name": "PBEsol", "program": "dft", "in_general": "The crystal is relaxed with density functional theory in a plane-wave PAW code, using PBEsol, a GGA functional, with spin. DFT starts from a learned potential's guess (PET-MAD or PET-OMat) where that lies near the starting structure, and from the starting structure too where the guess goes far. A few collinear magnetic orders are tried wherever a moment survives, and the relaxation keeps the starting symmetry unless such an order lowers it. All this is at 0 K, for perfectly ordered crystals, without zero-point energy, spin–orbit coupling, a Hubbard U or long-range dispersion forces."}, "caution": "Some of these results are doubtful; see the notes after them.", "values": {"volume_Å3_per_atom": 12.71, "density_g_per_cm3": 6.98, "formation_energy_eV_per_atom": -0.404, "band_gap_eV": 0.0, "magnetic_order": "ferromagnetic", "net_spin_moment_μB_per_formula_unit": 0.72, "largest_atomic_spin_moment_μB": 0.76}, "structure": {"cell": {"a": 2.94}, "sites": [["Ti", "1a", 0, 0, 0], ["Co", "1b", 0.5, 0.5, 0.5]], "relaxed_in": "PBEsol", "starting_structure": "a calculated one from the Materials Project", "before_relaxation": {"space_group": "Pm-3m", "cell": {"a": 2.986}, "sites": [["Ti", "1a", 0, 0, 0], ["Co", "1b", 0.5, 0.5, 0.5]]}}, "notes_on_the_results": {"notes": ["Relaxed TiCo: space group Pm-3m, 2 atoms in the primitive cell, 12.71 Å³ per atom, 6.98 g/cm³", "Neighbours: Ti has 8 Co at 2.55 Å and 6 Ti at 2.94 Å. Co has 8 Ti at 2.55 Å and 6 Co at 2.94 Å.", "Formation energy: −0.404 eV per atom, from ω-Ti (space group P6/mmm; PBEsol puts this form 14 meV per atom lower than hcp Ti) and ferromagnetic hcp Co (space group P6_3/mmc).", "Magnetism: undecided, since the lowest states are too close to rank with confidence. One has opposed spins and no net moment, and the results here are for another, which is ferromagnetic, with a net moment of 0.72 μB per formula unit (μ₀M = 0.331 T). The moments within atomic spheres, whose radii are about 0.4 of each atom's shortest bond and so grow with it, are Co 0.76 μB.", "This is the lowest state found from seven collinear starts. On the structure relaxed from parallel spins, rougher runs with fewer k-points give the states these energies in meV per Co, by the share of Co–Co pairs that are opposed: parallel, 0; 1/6 at 2.94 Å (0.6 μB on Co), +11.3; all at 2.94 Å (0.4 μB on Co), +13.8; half at 2.94 Å (0.4 μB on Co), +15.2. With each relaxed and with the full k-points, the best other state lies 0.4 meV per Co higher. The best other state turns over less often than the simplest orders do, as with two layers up and two down, or unevenly, as with one spin in four. The lowest of those simplest orders lies at +11.2 meV per Co with the full k-points. The list leaves out further states, from +16.7 up.", "Band gap (PBEsol): none, so it is a metal. The density of states at the Fermi level, averaged over about 0.1 eV, is 1.06 per eV per atom. Its spin polarisation is 19%, in favour of the majority spin."]}, "run_times": {"this_calculation": ["PBEsol single point, 10 runs: from 4 s (2 atoms, 500 k-points, spin-polarised) to 49 s (8 atoms, 2,048 k-points, spin-polarised) on 4 vCPUs (Intel Xeon), summing to 2.5 min.", "PBEsol relaxation, 5 runs (spin-polarised): from 8 s (2 atoms, 3,456 k-points, 5 steps) to 34 s (8 atoms, 392 k-points, 8 steps) on 4 vCPUs (Intel Xeon), summing to 2.1 min.", "PBEsol relaxation (8 atoms, 2,048 k-points, spin-polarised, 4 steps): 17 s on 16 vCPUs (Intel Xeon).", "PBEsol single point with band energies (2 atoms, 8,192 k-points, bands at 288 k-points, spin-polarised): 8 s on 4 vCPUs (Intel Xeon).", "Together these used 24 vCPU-minutes."]}}